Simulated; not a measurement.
{"formula": "GdCoAl5", "space_group": "P4/mmm", "property": "plasma frequency and Fermi velocity", "method": {"name": "r²SCAN", "program": "The DFT code and BoltzTraP2 26.3.1", "known_error": "In our tests on 28 metals, its plasma frequencies missed the measured ones by 13% in the median and were mostly too high, most of all in the magnets Fe and FeSn, at 1.7 and 2.6 times the measured."}, "notes": ["BoltzTraP2 interpolated the bands from 966 irreducible k-points. The sums over the Fermi surface are at 300 K, without spin–orbit coupling, averaged over magnetic domains. The plasma frequency is Drude's, unscreened. All electrons are taken to have one mean free path λ, which isn't calculated. Correlations that make electrons heavier are left out.", "These are the figures of the magnetic order that is given, and can change much with that order.", "The remaining notes are on the crystal's structure and ground state.", "r²SCAN puts the magnetic metals Cr, Fe and Co too low in energy beside many of their compounds, so one that has been made can seem unstable, most of all where that element is among its competing phases.", "r²SCAN can choose the wrong magnetic order in a metal."], "structure": {"cell": {"a": 4.189, "c": 6.851}, "sites": [["Gd", "1a", 0, 0, 0], ["Co", "1b", 0, 0, 0.5], ["Al", "1c", 0.5, 0.5, 0], ["Al", "4i", 0, 0.5, 0.3129]], "relaxed_in": "r²SCAN", "starting_structure": "a calculated one from the Alexandria database"}, "values": {"plasma_frequency_eV": 3.68, "rms_fermi_velocity_1e5_m_per_s": 6.05, "resistivity_times_mean_free_path_1e-16_ohm_m2": 23.0, "lowest_plasma_frequency_eV": 2.52, "highest_plasma_frequency_eV": 4.15, "resistivity_times_mean_free_path_along_best_axis_1e-16_ohm_m2": 18.3, "resistivity_times_mean_free_path_along_worst_axis_1e-16_ohm_m2": 47.9}, "ground_state": {"method": "r²SCAN", "program": "dft", "energy_above_hull_meV_per_atom": 21, "magnetic_order": "antiferromagnetic"}, "notes_on_the_results": {"notes": ["The plasma frequency is 4.15 eV in the ab plane and 2.52 along c, with a root mean square of 3.68. On their own k-mesh, these sums have 0.24 states per eV and atom at the Fermi level.", "The resistivity times λ is 18.3 × 10⁻¹⁶ Ω m² in the ab plane and 47.9 along c, with a harmonic mean of 23.0."]}, "run_times": {"this_property": ["r²SCAN single point with band energies, 8 runs (14 atoms, 360 k-points, spin-polarised): from 14 s (bands at 69 k-points) to 39 s (bands at 320 k-points) on 16 vCPUs (Intel Xeon), summing to 4.3 min.", "BoltzTraP2, band interpolation and Boltzmann transport, 4 runs (14 atoms, 14 bands): from 7 s (385 irreducible k-points) to 11 s (966 irreducible k-points) on 4 vCPUs (AMD EPYC), summing to 35 s.", "Together these used 71 vCPU-minutes."]}}